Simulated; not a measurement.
{"formula": "KMgH3", "space_group": "Pm-3m", "property": "spin–orbit splittings at the band edges", "method": {"name": "r²SCAN with spin–orbit coupling", "program": "dft", "known_error": "In our tests on 11 semiconductors with no atom heavier than tellurium, r²SCAN's split-off energies were typically 5% under the measured ones (in Carrier and Wei, arXiv:cond-mat/0403409), while its gaps are usually too narrow, and its spin splittings have had only one test against measurement (Sakano et al., arXiv:1205.3005)."}, "notes": ["The bands, and so the gap, were made self-consistent with spin–orbit coupling, with no atom moved.", "The crystal has an inversion, which with time reversal keeps every level twofold, so no band's spins are split.", "The remaining notes are on the crystal's structure and ground state.", "The gap in r²SCAN is typically 20 to 30% too narrow, by our tests."], "caution": "The crystal's structure or ground state is in some doubt; see the notes after the results.", "values": {"r²SCAN_gap_without_the_coupling_eV": 3.2, "r²SCAN_gap_with_the_coupling_eV": 3.2, "valence_top_at": "X", "conduction_bottom_at": "R", "valence_spin_splitting_meV": 0, "valence_spin_splitting_coefficient_α_eV_Å": 0, "conduction_spin_splitting_meV": 0, "conduction_spin_splitting_coefficient_α_eV_Å": 0}, "structure": {"cell": {"a": 3.992}, "sites": [["K", "1a", 0, 0, 0], ["Mg", "1b", 0.5, 0.5, 0.5], ["H", "3c", 0, 0.5, 0.5]], "relaxed_in": "r²SCAN", "starting_structure": "a measured one from the Crystallography Open Database"}, "ground_state": {"method": "r²SCAN", "program": "dft", "energy_above_hull_meV_per_atom": 0, "magnetic_order": "none"}, "notes_on_the_results": {"notes": ["Without the coupling, neither edge is a threefold level that lies clear of the other bands, so no split-off energy is given.", "The remaining notes are on the crystal's structure and ground state.", "Learned potentials relaxed some other structures of this formula and put them higher, and DFT didn't calculate them, so one may still be lower."]}, "run_times": {"this_property": ["r²SCAN+SOC single point with band energies (5 atoms, 128 k-points, with a search for the band edges over many further k-points): 5 s on 4 vCPUs (AMD EPYC)."]}}